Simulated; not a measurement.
{"formula": "LiSrGaN2", "space_group": "C2/m", "property": "electronic permittivity and Born charges", "method": {"name": "HSE06 perturbation theory, with the ions held, on the structure from r²SCAN", "program": "dft", "known_error": "In our tests of HSE06 on 19 crystals without moments, the electronic permittivity was typically 2% from the measured one, and at worst 35% too low."}, "notes": ["The indices and the reflectance, at normal incidence, hold well below the gap and above the vibrations, and the polarisability is by Clausius and Mossotti's relation. A single permittivity is a mean over directions, and the single index and the reflectance follow from the mean electronic permittivity. The principal indices are listed lowest first, and the birefringence is their spread.", "Tensors have x along a and y in the plane of a and b, and a Born tensor is that of the atom at its site's listed position, with a row for each direction of the field. An element's sites are numbered in the structure's order.", "The structure's stability wasn't tested in HSE06.", "The remaining notes are on the crystal's structure and ground state.", "The gap in r²SCAN is typically 20 to 30% too narrow, by our tests."], "caution": "Some of these results are doubtful; see the notes after them.", "values": {"electronic_permittivity": 5.24, "refractive_index": 2.29, "principal_refractive_indices": [2.281, 2.288, 2.301], "birefringence": 0.02, "reflectance_below_the_gap": 0.154, "electronic_polarisability_Å3_per_formula_unit": 9.06, "electronic_permittivity_tensor": [[5.29, 0, 0.02], [0, 5.2, 0], [0.02, 0, 5.24]], "born_charges_e": [{"site": "Li1", "mean": 0.96, "tensor": [[0.79, 0, 0.08], [0, 1.06, 0], [0.16, 0, 1.04]]}, {"site": "Li2", "mean": 0.85, "tensor": [[0.8, 0.12, 0.02], [0.17, 0.88, 0.18], [-0.02, 0.17, 0.87]]}, {"site": "Sr1", "mean": 2.45, "tensor": [[2.57, 0, 0.05], [0, 2.51, 0], [0.18, 0, 2.28]]}, {"site": "Sr2", "mean": 2.57, "tensor": [[2.45, 0, 0.03], [0, 2.18, 0], [-0.26, 0, 3.08]]}, {"site": "Sr3", "mean": 2.56, "tensor": [[2.79, 0, 0.11], [0, 2.53, 0], [0.17, 0, 2.36]]}, {"site": "Ga1", "mean": 2.26, "tensor": [[2.24, 0, -0.25], [0, 2.16, 0], [-0.5, 0, 2.39]]}, {"site": "Ga2", "mean": 2.44, "tensor": [[2.59, 0.25, -0.02], [-0.3, 2.44, -0.03], [0.14, 0.11, 2.3]]}, {"site": "N1", "mean": -2.96, "tensor": [[-3.3, 0, -0.18], [0, -2.54, 0], [0.03, 0, -3.05]]}, {"site": "N2", "mean": -3.0, "tensor": [[-2.66, 0, 0.23], [0, -3.46, 0], [0.23, 0, -2.87]]}, {"site": "N3", "mean": -2.95, "tensor": [[-3.4, -0.29, -0.07], [-0.45, -2.85, 0.03], [-0.13, 0.07, -2.6]]}, {"site": "N4", "mean": -2.78, "tensor": [[-2.44, -0.17, 0.03], [-0.12, -2.7, 0.32], [0.01, 0.19, -3.19]]}]}, "structure": {"cell": {"a": 6.071, "b": 10.126, "c": 12.654, "beta": 91.32}, "sites": [["Li", "4i", 0.0936, 0, 0.4177], ["Li", "8j", 0.1299, 0.1829, 0.1818], ["Sr", "4g", 0, 0.3193, 0], ["Sr", "4h", 0, 0.3338, 0.5], ["Sr", "4i", 0.4469, 0, 0.243], ["Ga", "4i", 0.1081, 0, 0.9115], ["Ga", "8j", 0.1515, 0.1626, 0.6879], ["N", "4i", 0.2181, 0, 0.066], ["N", "4i", 0.2486, 0, 0.6096], ["N", "8j", 0.1733, 0.178, 0.3502], ["N", "8j", 0.2027, 0.1593, 0.8429]], "relaxed_in": "r²SCAN", "starting_structure": "a measured one from the Crystallography Open Database"}, "ground_state": {"method": "r²SCAN", "program": "dft", "energy_above_hull_meV_per_atom": 0, "magnetic_order": "none"}, "notes_on_the_results": {"notes": ["Those differ slightly, which adds to the error of any difference between the runs, and can by itself fail a check.", "The field's k-mesh was a little too coarse. So HSE06's response is corrected by two thirds of the change that r²SCAN shows from that mesh to a converged one, since HSE06's electronic permittivity changed by about that share in our tests. Uncorrected, the mean electronic permittivity is 5.18."]}, "run_times": {"this_property": ["HSE06 single point (30 atoms, 12 k-points): 10 s on 16 vCPUs (AMD EPYC).", "HSE06 DFPT permittivity and Born charges with their ground state (30 atoms, 12 k-points): 13 min on 16 vCPUs (AMD EPYC).", "r²SCAN DFPT permittivity and Born charges with their ground state (30 atoms, 12 k-points): 2.9 min on 16 vCPUs (Intel Xeon).", "r²SCAN DFPT permittivity and Born charges with their ground state (30 atoms, 42 k-points, further k-points of its own for the field's response): 37 s on 16 vCPUs (AMD EPYC).", "Together these used 4.4 vCPU-hours."]}}